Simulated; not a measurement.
{"formula": "Yb7Ni4Sn13", "space_group": "P4/m", "property": "relaxed structure and formation energy", "method": {"name": "r²SCAN", "program": "dft", "known_error": "On alloys and other crystals with few anions or none in our tests, it missed measured formation enthalpies by 0.05 eV per atom and volumes by 1.5% on average. Its competing phases and elements may have used any of our builds. Put on one zero, their energies agreed within 0.13 meV per atom in nine of ten, but about one magnetic run in fifty ended in another state."}, "notes": ["The hull is built from a list of measured and predicted phases of these elements, in the same method. Most of those were relaxed by a learned potential and then loosely by DFT, which in a few left the potential's cell as it was.", "In our tests the cohesive energies of 22 transition metals missed by 0.4 eV per atom on average, and a compound carries its elements' errors in proportion.", "The states at the Fermi level are averaged over about 0.1 eV.", "A label such as Yb1 counts that element's sites, in the structure's order.", "The formation energy is relative to fcc Yb, ferromagnetic fcc Ni and grey Sn.", "Our list of phases has no other structure of this formula, so none was compared.", "r²SCAN binds trivalent Yb too weakly, by about 0.6 eV for each Yb atom beyond its usual error, and divalent YbCl₂ by 0.4, in our tests against measurement. It also puts Yb's filled 4f levels too high, which narrows the gap of a compound of divalent Yb or closes it. r²SCAN puts grey tin, the reference for Sn, about 0.1 eV per atom too far below white tin, the metal (against the real difference in Mehl et al., arXiv:2010.07168). So a metal's formation energy can be about 0.1 eV too high for each Sn atom, as our fit to measured intermetallics also finds, with a wide scatter. That changes its energy above the hull only where elemental Sn is a competing phase."], "values": {"formation_energy_eV_per_atom": -0.556, "energy_above_hull_meV_per_atom": 0, "cohesive_energy_eV_per_atom": 3.69, "band_gap_eV": 0.0, "states_at_fermi_level_per_eV_per_atom": 0.71, "unenhanced_sommerfeld_coefficient_mJ_per_K2_per_mol_of_atoms": 1.68, "density_g_per_cm3": 8.89, "volume_Å3_per_atom": 23.26, "magnetic_order": "none", "formation_energy_with_spin_orbit_eV_per_atom": -0.557, "band_gap_with_spin_orbit_eV": 0.0, "states_at_fermi_level_with_spin_orbit_per_eV_per_atom": null, "dimensions_of_bonding": 3, "is_polar": false, "nearest_neighbours_Å": {"Ni–Sn": 2.48, "Sn–Sn": 2.86, "Yb–Sn": 3.14}, "neighbours": {"Yb1": "12 Sn (8 at 3.21 and 4 at 3.42 Å) and 4 Ni at 3.35 Å", "Yb2": "10 Sn (4 at 3.29, 4 at 3.49 and 2 at 3.55 Å) and 4 Ni at 3.63 Å", "Yb3": "9 Sn at 3.14 to 3.46 Å, 2 Ni at 3.36 Å and 2 Yb at 3.71 Å", "Ni": "5 Sn at 2.48 to 2.60 Å and 5 Yb (1 at 3.35, 2 at 3.36 and 2 at 3.63 Å)", "Sn1": "4 Sn at 3.18 Å and 8 Yb at 3.46 Å", "Sn2": "2 Ni at 2.58 and 2.60 Å (132° apart), 5 Sn (1 at 2.86, 2 at 3.24 and 2 at 3.36 Å) and 5 Yb (2 at 3.36, 1 at 3.42 and 2 at 3.49 Å) [distorted cuboctahedron]", "Sn3": "1 Ni at 2.51 Å, 2 Sn at 2.86 and 3.18 Å and 6 Yb (2 at 3.14, 2 at 3.27 and 2 at 3.29 Å)", "Sn4": "2 Ni at 2.48 Å (130° apart), 4 Yb (2 at 3.21, 1 at 3.30 and 1 at 3.55 Å) and 6 Sn (4 at 3.24 and 2 at 3.36 Å)"}, "lowest_mixture_of_other_formulas": [{"formula": "Yb5Ni4Sn10", "space_group": "P4/mbm", "share_of_atoms": 0.528, "formation_energy_eV_per_atom": -0.525, "structure_is_from": "the Materials Project"}, {"formula": "Yb2NiSn4", "space_group": "Pnma", "share_of_atoms": 0.389, "formation_energy_eV_per_atom": -0.532, "structure_is_by_analogy": true}, {"formula": "YbSn", "space_group": "Cmcm", "share_of_atoms": 0.083, "formation_energy_eV_per_atom": -0.736, "structure_is_by_analogy": true}], "energy_above_that_mixture_meV_per_atom": -10}, "structure": {"cell": {"a": 11.143, "c": 4.496}, "sites": [["Yb", "1a", 0, 0, 0], ["Yb", "2f", 0, 0.5, 0.5], ["Yb", "4k", 0.3276, 0.3396, 0.5], ["Ni", "4j", 0.1216, 0.7254, 0], ["Sn", "1c", 0.5, 0.5, 0], ["Sn", "4j", 0.1095, 0.2864, 0], ["Sn", "4j", 0.2151, 0.5204, 0], ["Sn", "4k", 0.0773, 0.8095, 0.5]], "relaxed_in": "r²SCAN", "before_relaxation": {"source": "a calculated one from the Materials Project", "space_group": "P4/m", "cell": {"a": 11.209, "c": 4.584}, "sites": [["Yb", "1a", 0, 0, 0], ["Yb", "2f", 0, 0.5, 0.5], ["Yb", "4k", 0.329, 0.3383, 0.5], ["Ni", "4j", 0.1201, 0.7238, 0], ["Sn", "1c", 0.5, 0.5, 0], ["Sn", "4j", 0.1106, 0.2842, 0], ["Sn", "4j", 0.2154, 0.5188, 0], ["Sn", "4k", 0.0769, 0.8096, 0.5]]}}, "notes_on_the_results": {"notes": ["DFT reaches this structure both by itself and after a learned potential has taken the relaxation's first steps. No distortion of lower symmetry was looked for, except any that an order of spins or orbitals brings, so the crystal may be unstable against one.", "The values with spin–orbit coupling rest on a further run, with no atom moved. All the others leave it out. The states vary steeply with energy near the Fermi level, so their average can be far from the density at that level itself.", "The YbSn in the mixture lies 13 meV per atom below a measured form, which is in space group P4/mmm (COD 1541076).", "The relaxed crystal is itself among the listed phases, one from the Materials Project, and the Materials Project or the COD lists a sample in its space group.", "No lower state came from starting with parallel or opposed spins."]}, "run_times": {"relaxation_and_ground_state": ["r²SCAN single point, 2 runs (24 atoms, 16 k-points, spin-polarised): 94 s to 1.7 min each on 4 vCPUs (Intel Xeon).", "r²SCAN single point, 13 runs: from 11 s (24 atoms, 72 k-points, spin-polarised, light settings) to 49 s (48 atoms, 36 k-points, spin-polarised, light settings) on 16 vCPUs, summing to 6.2 min.", "r²SCAN relaxation, 2 runs (24 atoms): 11 s (24 k-points, 5 steps) and 38 s (80 k-points, 6 steps) on 16 vCPUs.", "r²SCAN single point with band energies (24 atoms, 80 k-points, bands at 73 k-points): 43 s on 16 vCPUs (Intel Xeon).", "r²SCAN single point with density of states (24 atoms, 32 k-points, 256-point k-mesh for the density of states): 13 s on 16 vCPUs (AMD EPYC).", "r²SCAN+SOC single point with density of states (24 atoms, 32 k-points, 256-point k-mesh for the density of states): 99 s on 16 vCPUs (Intel Xeon).", "Together these used 2.8 vCPU-hours."]}}